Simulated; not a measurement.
{"formula": "Pb2OsO5(OH)", "space_group": "Cm", "property": "refractive index and optical absorption", "method": {"name": "r²SCAN by independent particles, moved to HSE06's gap, without excitons, local fields, phonons or spin–orbit coupling", "program": "dft", "known_error": "We have no test on magnets, and in our tests on 54 other crystals with direct gaps over 1.2 eV, it missed the refractive index measured below the gap by 3% on average."}, "notes": ["Spin–orbit coupling, which is left out, may change the gap and this spectrum.", "The onsets share the error of HSE06's gap. We have no test on such magnets, and in our tests on 44 magnetic insulators of 3d metals HSE06 missed the measured gap by 0.7 eV on average.", "The remaining notes are on the crystal's structure and ground state.", "With spin–orbit coupling a gap in r²SCAN is usually too narrow, so it needn't be nearer the real one than the gap without.", "r²SCAN can choose the wrong magnetic order, or give one to a crystal that really has none."], "caution": "Some of these results are doubtful; see the notes after them.", "values": {"refractive_index_at_long_wavelengths": 2.87, "electronic_permittivity": 8.3, "refractive_index_at_589_nm": 2.08, "refractive_index_at_589_nm_by_polarisation": {"nearly perpendicular to the bc plane": 1.51, "along b": 2.29, "at 6° from c": 2.44}, "birefringence_at_long_wavelengths": 0.589, "birefringence_at_589_nm": 0.932, "abbe_number": null, "onset_of_direct_absorption_at_1_per_μm_eV": 1.42, "onset_above_band_gap_eV": 0.14, "onset_of_direct_absorption_at_10_per_μm_eV": 1.46, "direct_absorption_at_589_nm_per_μm": 24, "efficiency_of_an_ideal_solar_cell_0.5_μm_thick_by_direct_absorption_percent": 28.8}, "structure": {"cell": {"a": 7.567, "b": 9.191, "c": 5.213, "beta": 130.7}, "sites": [["Pb", "4b", 0, 0.2042, 0], ["Os", "2a", 0.4647, 0, 0.3871], ["O", "2a", 0.1391, 0, 0.8646], ["O", "2a", 0.2169, 0, 0.3913], ["O", "2a", 0.5686, 0, 0.1719], ["O", "2a", 0.7337, 0, 0.8253], ["O", "4b", 0.4473, 0.2067, 0.3936], ["H", "2a", 0.1585, 0, 0.6968]], "relaxed_in": "r²SCAN", "starting_structure": "a calculated one from the Alexandria database"}, "ground_state": {"method": "r²SCAN", "program": "dft", "energy_above_hull_meV_per_atom": 0, "magnetic_order": "antiferromagnetic"}, "notes_on_the_results": {"notes": ["Every transition is moved up by 0.91 eV, which makes the least direct gap 1.42 eV, as in HSE06. The band gap in HSE06 is 1.28 eV, and without phonons nothing is absorbed between the two.", "The transition across r²SCAN's least direct gap is weak: its Kane energy 2|p|²/m is 0.09 eV, as a mean over polarisations. No transition at that point up to 3.0 eV higher has a mean Kane energy of 1 eV. But absorption is strong just above that gap, so the transition across the least direct gap doesn't describe the edge.", "The polarisations' onsets lie close together: their spread, from where one reaches 1 per μm to where all do, is 0.02 eV.", "Up to 8 eV, the mean ε₂, smoothed by 0.1 eV, has peaks of 11 at 1.8 eV, 7.1 at 3.1 eV and 6.5 at 4.8 eV.", "Light of 589 nm lies above the direct gap, so the index there is the real part of a complex one, which we haven't tested and which can change fast with the wavelength. The mean index doesn't rise from 656 nm to 486, where it is 2.58 and 2.51, so it has no Abbe number.", "The mean indices, the absorption, its onsets and the efficiency are from n and k averaged over the three principal polarisations, whose permittivities are the eigenvalues of the complex tensor. The electronic permittivity is the mean of those eigenvalues in the static limit, and so needn't be the mean index squared. At 589 nm the three polarisations have indices of 1.51, 2.29 and 2.43, and coefficients 4πk/λ of 60, 8.1 and 3.5 per μm. Where the polarisations differ much, a real film or powder can be far from their mean, depending on its grains' size and orientation. Strong transitions at lower photon energies push at least one polarisation's ε₁ near or below zero there. Local fields and those transitions' lifetimes would move and weaken that resonance, so the values at this wavelength are only rough.", "Sunlight (AM1.5G) offers 36.3 mA/cm² above the band gap of 1.28 eV, of which a film 500 nm thick on a mirror, with no reflection at its front, absorbs 31.8 by direct transitions. With only the radiative loss of a perfect absorber with that gap, a film's efficiency would be 28.8%. That is as uncertain as the absorption near the edge.", "The shift exceeds the gap that it corrects, so the strength of the absorption near the edge is uncertain. Where that absorption is strong, the index is uncertain too, even at long wavelengths. In a magnet one shift for all transitions is crude, and those within an ion's own shell, which colour many such crystals, are missing. With Pb, spin–orbit coupling could lower the edge by anything from almost nothing to about 1.2 eV, and no value from this spectrum is corrected for that. If p, d or f levels of Pb and Os form a band edge, spin–orbit coupling mixes them, which can brighten a weak or forbidden transition, though not one that parity forbids.", "HSE06 can hold up moments and open a false gap in a compound of a 4d or 5d metal that is really a metal, as many ruthenates and molybdates are.", "The remaining notes are on the crystal's structure and ground state.", "In r²SCAN, a gap as narrow as this crystal's is often half the real one, or less."]}, "run_times": {"this_property": ["HSE06 single point with band energies (20 atoms, 30 k-points, bands at 8 k-points, spin-polarised): 2.2 min on 16 vCPUs (Intel Xeon).", "r²SCAN single point with independent-particle optics (20 atoms, 192 k-points, 151 bands, k·p interpolation between the k-points, spin-polarised): 2.4 min on 16 vCPUs (Intel Xeon).", "r²SCAN single point with independent-particle optics (20 atoms, 192 k-points, 1 k-point for the optics, 36 empty bands, spin-polarised): 53 s on 16 vCPUs (AMD EPYC).", "Together these used 87 vCPU-minutes."]}}